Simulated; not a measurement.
{"formula": "FeCoAl", "space_group": "P3m1", "property": "surface energy and work function", "of": {"face": "(1 0 -1 0)", "terminations": ["half a plane of FeAl, with CoAl at 1.16 Å beneath it as cut", "half a plane of FeAl, with FeCo at 1.16 Å beneath it as cut"]}, "method": {"name": "r²SCAN on a slab", "program": "dft", "known_error": "In our r²SCAN tests on four faces of Fe and Ni, work functions were 0.25 to 1.0 eV too low, and Fe's mean surface energy matched measurement; other magnets' are untested."}, "notes": ["Those differ slightly, which adds to the error of any difference between the runs, and can by itself fail a check.", "The slab was started in the crystal's magnetic order, and no other was tried at the face.", "The surface stress is rough: in our test on one face of a metal, it went from 0.8 to 1.9 N/m with the mesh and the thickness.", "The moments are sizes, for each element's outermost atoms, however deep those lie. Each is within a sphere whose radius is about 0.4 of its atom's shortest bond, so a change in that bond at the face changes the value by that alone.", "The cut leaves half of one plane on each side, and a face that ends in a whole plane can have very different values.", "The cut breaks 19.9 Co–Al (2.45 to 2.49 Å), 19.9 Fe–Al (2.46 to 2.88 Å), 19.9 Fe–Co (2.44 to 2.84 Å), 7.5 Al–Al (2.87 Å), 7.5 Fe–Fe (2.47 Å) and 5.0 Co–Co (2.90 Å) bonds per nm², for the two new faces together.", "The slab's two sides differ, so its energy and stress are their means, and any pair of numbers is in the order of the terminations.", "The slab is bare and stoichiometric. A learned potential (PET-OMat) chose its cut and starting positions, from which r²SCAN relaxed it, with its middle held. A reconstruction may have been missed, and no other thickness was tried.", "The remaining notes are on the crystal's structure and ground state.", "r²SCAN puts the magnetic metals Cr, Fe and Co too low in energy beside many of their compounds, so one that has been made can seem unstable, most of all where that element is among its competing phases.", "r²SCAN can give a metal moments that are too large, or that the real one lacks, and can choose the wrong order."], "values": {"mean_surface_energy_J_per_m2": 2.5, "work_function_eV": [4.5, 4.53], "mean_tensile_surface_stress_averaged_over_directions_N_per_m": 2.1, "outer_atoms_move_out_from_slab_middle_A": [{"Fe": -0.15, "Al": -0.1}, {"Fe": -0.03, "Al": 0.05}], "moment_within_spheres_of_topmost_atoms_μB": [{"Fe": 2.76, "Co": 1.6}, {"Fe": 2.95, "Co": 1.56}], "their_moment_within_spheres_in_the_crystal_μB": [{"Fe": 2.27, "Co": 1.23}, {"Fe": 2.27, "Co": 1.02}]}, "structure": {"cell": {"a": 4.013, "c": 5.002}, "sites": [["Fe", "1a", 0, 0, 0], ["Fe", "1b", "1/3", "2/3", 0.1736], ["Co", "1a", 0, 0, 0.4982], ["Co", "1c", "2/3", "1/3", 0.846], ["Al", "1b", "1/3", "2/3", 0.6793], ["Al", "1c", "2/3", "1/3", 0.3414]], "relaxed_in": "r²SCAN", "starting_structure": "a calculated one from the Alexandria database", "slab": {"atoms": 36, "thickness_A": 10.4, "surface_cell": {"a": 5.0, "b": 8.03, "gamma": 90.0}}}, "ground_state": {"method": "r²SCAN", "program": "dft", "energy_above_hull_meV_per_atom": 81, "magnetic_order": "ferromagnetic"}, "notes_on_the_results": {"notes": ["Another cut of this face gives 2.4 J/m², as the mean of its two sides."]}, "run_times": {"this_property": ["The learned potential PET-OMat, first guess at the structure, which DFT may not use (6 atoms): 7 s on 4 vCPUs (Intel Xeon).", "The learned potential PET-OMat, screening and relaxations of candidate slabs, 4 runs (at most 96 atoms): from 26 s (1 face) to 2.9 min (14 faces) on 16 vCPUs (AMD EPYC), summing to 4.7 min.", "r²SCAN relaxation in a fixed cell, 3 runs (spin-polarised, cell with vacuum, 7 steps): from 71 s (18 atoms, 72 k-points) to 5.3 min (36 atoms, 48 k-points) on 16 vCPUs, summing to 9.2 min.", "r²SCAN single point, 3 runs (spin-polarised): from 60 s (12 atoms, 1,456 k-points) to 2.6 min (36 atoms, 88 k-points, cell with vacuum) on 16 vCPUs (AMD EPYC), summing to 6.2 min.", "r²SCAN single point (18 atoms, 154 k-points, spin-polarised, cell with vacuum): 5 s on one H100 GPU.", "r²SCAN single point, 2 runs (6 atoms, spin-polarised): 11 min (2,904 k-points) and 23 min (2,926 k-points) on 4 vCPUs.", "r²SCAN relaxation in a fixed cell, 2 runs (spin-polarised, cell with vacuum): 21 s (18 atoms, 81 k-points, 4 steps) and 5.1 min (36 atoms, 40 k-points, 7 steps) on 16 vCPUs (AMD EPYC).", "r²SCAN single point, 4 runs (spin-polarised): from 17 s (6 atoms, 2,548 k-points) to 3.8 min (36 atoms, 77 k-points, cell with vacuum) on 16 vCPUs (AMD EPYC), summing to 6.2 min.", "Together these used 11 vCPU-hours and 5 s of an H100.", "These runs were for 5 cuts of its faces together."]}}